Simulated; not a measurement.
{"formula": "Pb4PoS3", "space_group": "Amm2", "property": "effective masses", "method": {"name": "r²SCAN+rVV10 without spin–orbit coupling or phonons, as the bare bands' conductivity masses, averaged over each edge's carriers at 300 K", "program": "The DFT code and BoltzTraP2 26.3.1", "known_error": "In our tests on two lead chalcogenides, of whose gaps spin–orbit coupling takes much, masses without it were about four times the measured ones or more."}, "notes": ["A carrier's mass is the harmonic mean over directions.", "The distance to the next band is the least at one k-point, among the states within 0.1 eV of the edge.", "Coordinates of k are in the reciprocal axes of the conventional cell.", "The remaining notes are on the crystal's structure and ground state.", "Nearly all the compounds of Po from which the hull is built are copies of like elements' compounds, so a missing competing phase is likelier than usual.", "Without spin–orbit coupling, the gap in r²SCAN+rVV10 of a compound of Pb, Bi or Po can be far wider than the real one, as it is in PbTe and Bi₂Te₃.", "With spin–orbit coupling a gap in r²SCAN+rVV10 is usually too narrow, so it needn't be nearer the real one than the gap without."], "caution": "Some of these results are doubtful; see the notes after them.", "structure": {"cell": {"a": 4.32, "b": 12.251, "c": 8.76}, "sites": [["Pb", "2a", 0, 0, 0], ["Pb", "2a", 0, 0, 0.4579], ["Pb", "4e", 0.5, 0.2405, 0.2066], ["Po", "2b", 0.5, 0, 0.7352], ["S", "2b", 0.5, 0, 0.2356], ["S", "4d", 0, 0.2493, 0.9899]], "relaxed_in": "r²SCAN+rVV10", "starting_structure": "a guess, made by putting other elements into another crystal's structure, with its cell estimated from like compounds, by learned potentials and a fit to DFT's volumes"}, "values": {"electron_mass_mₑ": 0.22, "electron_masses_by_direction_mₑ": {"along b": 0.15, "along c": 0.24, "along a": 0.31}, "electron_density_of_states_mass_mₑ": 0.22, "effective_density_of_conduction_states_at_300_K_per_cm3": 2.5e+18, "conduction_bottom_at": "zone-boundary point k = (0.5, 1, 0)", "distance_to_the_next_conduction_band_eV": 0.15, "hole_mass_mₑ": 0.18, "hole_masses_by_direction_mₑ": {"along a": 0.12, "along c": 0.15, "along b": 0.52}, "hole_density_of_states_mass_mₑ": 0.29, "effective_density_of_valence_states_at_300_K_per_cm3": 4e+18, "valence_top_at": "Γ", "distance_to_the_next_valence_band_eV": 0.0}, "ground_state": {"method": "r²SCAN+rVV10", "program": "dft", "energy_above_hull_meV_per_atom": 56, "magnetic_order": "none"}, "notes_on_the_results": {"notes": ["Spin–orbit coupling, which is left out, takes much of HSE06's gap, so the real masses may be far from these, and even several times lighter.", "With spin–orbit coupling HSE06 leaves little or no gap, so the real crystal may be a semimetal without these band edges."]}, "run_times": {"this_property": ["r²SCAN+rVV10 single point with band energies, 2 runs (8 atoms, 96 k-points): 50 s (bands at 48 k-points) and 60 s (bands at 1 k-point) on 4 vCPUs (Intel Xeon).", "r²SCAN+rVV10 single point with band energies, 5 runs (8 atoms, 96 k-points): from 24 s (bands at 207 k-points) to 61 s (bands at 320 k-points) on 16 vCPUs (Intel Xeon), summing to 4.0 min.", "BoltzTraP2, band interpolation and Boltzmann transport (8 atoms, 4 bands, 736 irreducible k-points): 21 s on 4 vCPUs (Intel Xeon).", "Together these used 73 vCPU-minutes."]}}